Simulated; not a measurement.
{"formula": "ZnSO4·7H2O", "space_group": "P2_12_12_1", "property": "the elastic constants, and the bulk, shear and Young's moduli, in a hybrid", "method": {"name": "small strains in a hybrid, starting from the crystal as relaxed in HSEsol", "program": "dft", "run_in": "HSEsol", "as_run": ["The DFT code strained the relaxed crystal in HSEsol. Its stresses are corrected for a coarse k-mesh by runs of r²SCAN."], "in_general": "The crystal is strained slightly along each independent direction, in the hybrid that relaxed it and its own magnetic order. Each cell's atoms are relaxed on a coarse k-mesh, and r²SCAN's change of stress on a fine one corrects for that, except in a magnetic or correlated insulator, or where a strain nearly closes r²SCAN's gap. The moduli are Hill's means at 0 K. The DFT code relaxes the crystal and each strained cell's atoms, and gives the stresses. Our own scripts combine them and fit the constants."}, "notes": ["The DFT code strained the relaxed crystal in HSEsol. Its stresses are corrected for a coarse k-mesh by runs of r²SCAN."], "values": {"bulk_modulus_in_GPa": 29, "shear_modulus_in_GPa": 13, "Young's_modulus_in_GPa": 34}, "structure": {"cell": {"a": 6.654, "b": 11.781, "c": 11.912}, "sites": [["Zn", "4a", 0.0373, 0.0833, 0.3948], ["H", "4a", -0.0181, 0.5144, 0.3677], ["H", "4a", 0.0218, 0.8973, 0.5282], ["H", "4a", 0.0303, 0.6368, 0.8894], ["H", "4a", 0.043, 0.5627, 0.4853], ["H", "4a", 0.1005, 0.2688, 0.2769], ["H", "4a", 0.1353, 0.767, 0.1982], ["H", "4a", 0.0988, 0.9026, -0.0027], ["H", "4a", 0.2334, 0.5835, 0.9407], ["H", "4a", 0.1718, 0.7766, 0.9653], ["H", "4a", 0.2031, 0.8825, 0.4453], ["H", "4a", 0.1879, 0.4198, 0.7261], ["H", "4a", 0.1987, 0.918, 0.7235], ["H", "4a", 0.2438, 0.5445, 0.6842], ["H", "4a", 0.256, 0.9541, 0.2457], ["S", "4a", 0.0008, 0.2188, 0.8214], ["O", "4a", -0.0036, 0.2423, 0.329], ["O", "4a", 0.0129, 0.3439, 0.8238], ["O", "4a", 0.0565, 0.4964, 0.4364], ["O", "4a", 0.0678, 0.1714, 0.9284], ["O", "4a", 0.074, 0.9219, 0.4559], ["O", "4a", 0.1145, 0.6314, 0.9565], ["O", "4a", 0.1316, 0.1755, 0.7295], ["O", "4a", 0.2063, 0.6832, 0.7015], ["O", "4a", 0.1919, 0.0295, 0.2435], ["O", "4a", 0.1982, 0.8576, 0.9554], ["O", "4a", 0.2358, 0.5372, 0.1708]], "relaxed_in": "HSEsol", "starting_structure": "a measured one from the Crystallography Open Database"}, "notes_on_the_results": {"notes": ["Elastic constants in GPa (atoms relaxed under strains of about 1%, x along a and y in the plane of a and b): C₁₁ = 43.7, C₁₂ = 22.3, C₁₃ = 21.7, C₂₂ = 47.7, C₂₃ = 20.7, C₃₃ = 39.3, C₄₄ = 13.0, C₅₅ = 12.3, C₆₆ = 20.6.", "A polycrystal, by Hill's mean: bulk modulus 28.8 GPa, shear modulus 13.2 GPa, Young's modulus 34.3 GPa, Poisson's ratio 0.30.", "Held at HSEsol's lattice and not its own, and with its atoms relaxed, r²SCAN gives a bulk modulus of 29.8 GPa and a shear modulus of 11.4 GPa."]}, "run_times": {"this_calculation": ["r²SCAN relaxation in a fixed cell for the elastic constants, 7 runs (108 atoms, 24 k-points): from 73 s to 5.5 min (both of those: 6 steps) on 16 vCPUs, summing to 19 min.", "HSEsol relaxation in a fixed cell for the elastic constants, 6 runs (108 atoms, 2 k-points): from 12 min (5 steps) to 17 min (6 steps) on 16 vCPUs (Intel Xeon), summing to 81 min.", "r²SCAN single point for the elastic constants, 6 runs (108 atoms, 2 k-points): 15 to 16 s each on 4 vCPUs (AMD EPYC), summing to 93 s.", "r²SCAN single point for the elastic constants, 6 runs (108 atoms, 24 k-points): 19 to 46 s each on 16 vCPUs, summing to 3.1 min.", "Together these used 28 vCPU-hours."]}}